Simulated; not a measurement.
{"formula": "NaEuCr2O8", "space_group": "I-4m2", "property": "band gap and magnetic moments under pressure", "method": {"name": "r²SCAN, from cells of slightly less and more volume with the shape and atoms relaxed, at 0 K", "program": "dft", "known_error": "In our tests of r²SCAN on nine mostly stiff crystals without moments, the gap's dE/d ln V was on average 1.0 eV from the measured one and its dE/dP 7 meV per GPa, though a soft crystal's error per GPa can be many times that, and those tests say nothing of a magnet's slopes."}, "notes": ["The remaining notes are on the crystal's structure and ground state.", "r²SCAN puts Eu's filled 4f levels too high, which narrows the gap of a compound of divalent Eu or closes it, and its volume can be 5% too small. It also binds trivalent Eu too weakly, by about 0.6 eV for each Eu atom beyond its usual error, in our test against measurement.", "Beside the open 4f shell of trivalent Ce, Eu or Yb, the gap in r²SCAN usually opens at the 4f levels, and was 4 to 8 times too narrow in our tests on five oxides.", "r²SCAN can choose the wrong magnetic order, or give one to a crystal that really has none."], "caution": "Some of these results are doubtful; see the notes after them.", "values": {"gap_slope_with_pressure_meV_per_GPa": 21.9, "gap_slope_with_log_volume_eV": -1.51, "least_direct_gap_slope_with_log_volume_eV": null, "log_moment_slope_with_log_volume": 0.23, "hydrostatic_bulk_modulus_GPa": 68.8}, "structure": {"cell": {"a": 7.232, "c": 6.256}, "sites": [["Na", "2a", 0, 0, 0], ["Eu", "2c", 0, 0.5, 0.25], ["Cr", "2b", 0, 0, 0.5], ["Cr", "2d", 0, 0.5, 0.75], ["O", "8i", 0.183, 0, 0.6543], ["O", "8i", 0.3232, 0, 0.0859]], "relaxed_in": "r²SCAN", "starting_structure": "a guess, made by putting other elements into another crystal's structure, and relaxing or resizing it with learned potentials"}, "ground_state": {"method": "r²SCAN", "program": "dft", "energy_above_hull_meV_per_atom": 0, "band_gap_eV": 0.65, "magnetic_order": "antiferromagnetic", "kind_of_order_is_decided_in_this_method": false}, "notes_on_the_results": {"notes": ["With 2% less and more volume (steps of 0.02 in ln V), and the shape and atoms relaxed, in the same magnetic order, the pressure changes by +1.43 and −1.32 GPa, which is a bulk modulus of 68.8 GPa. Each 1% of volume changes a by 0.39% and c by 0.21%.", "The r²SCAN gap changes by +28 meV when squeezed and by −32 meV when stretched, so dE/d ln V is −1.51 eV and dE/dP is 21.9 meV per GPa.", "The least direct gap changes by +36 meV when squeezed and by −23 meV when stretched. Those make no single slope. The squeezed side alone gives a dE/d ln V of −1.78 eV and the stretched side −1.14, and neither counts as a result.", "The integral of the spin density's size, which is 0.52 μB per atom, changes by −0.37% when squeezed and by +0.53% when stretched, so d ln m/d ln V is 0.23.", "The remaining notes are on the crystal's structure and ground state.", "Its Eu has a moment of about 6 μB, which marks it as trivalent, or nearly so. The real trivalent ion has no moment in its ground state, since its orbital moment, which is left out here, cancels its spin. r²SCAN also puts its one empty majority-spin 4f level at or just above the Fermi level, which closes any real gap or makes it far too narrow.", "The magnetic order is undecided, since the states that were compared may fill their orbitals differently.", "A distortion to a lower symmetry shifts atoms by up to 0.05 Å, which is averaged out in the structure that is given."]}, "run_times": {"this_property": ["r²SCAN relaxation in a fixed cell, 7 runs (24 atoms, 120 k-points, spin-polarised): from 56 s (1 step) to 6.0 min (6 steps) on 16 vCPUs (Intel Xeon), summing to 28 min.", "r²SCAN single point with band energies, 3 runs (24 atoms, 120 k-points, bands at 42 k-points, spin-polarised): 60 to 89 s each on 16 vCPUs (Intel Xeon), summing to 3.6 min.", "Together these used 8.4 vCPU-hours."]}}